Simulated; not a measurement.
{"formula": "MgMn2O(PO4)2", "space_group": "Pnma", "property": "band gap", "method": {"name": "HSE06, without phonons or spin–orbit coupling", "program": "dft", "known_error": "In our tests on 44 magnetic insulators of 3d metals, HSE06 missed the measured gap, mostly an edge of absorption, by 0.7 eV on average, and was usually too wide."}, "notes": ["The least direct gap is taken within one spin.", "HSE06's band edges were sought on its k-mesh, at points where the ground state's bands lie at or near their edges, and where its own levels pointed to a narrower gap. So a place that symmetry doesn't fix is usually taken from those bands, and is only rough.", "Coordinates of k are in the reciprocal axes of the conventional cell.", "The remaining notes are on the crystal's structure and ground state.", "r²SCAN+U can choose the wrong magnetic order, or give one to a crystal that really has none."], "caution": "The crystal's structure or ground state is in some doubt; see the notes after the results.", "structure": {"cell": {"a": 14.216, "b": 6.166, "c": 7.303}, "sites": [["Mg", "4c", 0.2248, 0.25, 0.1404], ["Mn", "4a", 0, 0, 0], ["Mn", "4c", 0.1173, 0.25, 0.6446], ["P", "4c", 0.3033, 0.25, 0.5854], ["P", "4c", 0.4277, 0.25, 0.1186], ["O", "4c", 0.0452, 0.25, 0.8795], ["O", "4c", 0.2362, 0.25, 0.756], ["O", "4c", 0.2408, 0.25, 0.4149], ["O", "4c", 0.4764, 0.25, 0.3058], ["O", "4c", 0.4992, 0.25, 0.9669], ["O", "8d", 0.1419, 0.5596, 0.6045], ["O", "8d", 0.1391, 0.5377, 0.0975]], "relaxed_in": "r²SCAN+U (U = 1.7 eV on Mn)", "starting_structure": "a calculated one from the Alexandria database"}, "values": {"band_gap_eV": 2.41, "gap_type": "indirect", "valence_top_at": "near k = (0.06, 0.43, 0.03)", "conduction_bottom_at": "zone-boundary point k = (0, 0, 0.5)", "least_direct_gap_eV": 2.83, "least_direct_gap_at": "near k = (0, 0.33, 0)", "sizes_of_the_largest_moments_within_atomic_spheres_μB": {"Mn": 3.39}}, "ground_state": {"method": "r²SCAN+U", "program": "dft", "energy_above_hull_meV_per_atom": 47, "band_gap_eV": 0.95, "magnetic_order": "ferromagnetic", "kind_of_order_is_decided_in_this_method": false}, "notes_on_the_results": {"notes": ["Both edges belong to the majority spin.", "The remaining notes are on the crystal's structure and ground state.", "The magnetic order is undecided, since the lowest states are too close to rank with confidence."]}, "run_times": {"this_property": ["HSE06 single point with band energies (56 atoms, 18 k-points, bands at 7 k-points, spin-polarised): 1.9 min on 32 vCPUs (AMD EPYC)."]}}